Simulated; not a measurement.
{"formula": "Zr", "space_group": "P6_3/mmc", "property": "sound speeds, the Debye temperature, and rough estimates of the thermal conductivity", "method": {"name": "Christoffel's equation for sound, starting from the crystal as relaxed in r²SCAN+rVV10", "program": "dft", "run_in": "r²SCAN+rVV10", "by_quantity": ["Debye temperature, longitudinal speed of sound, transverse speed of sound: r²SCAN+rVV10, from the elastic constants"], "in_general": "The elastic constants, from strained cells in the ground state's own method, give the speeds and the Debye temperature. Cahill's model gives the conductivity of a glass, and Slack's formula a rough one for the crystal, with no scattering calculated and the anharmonicity guessed from Poisson's ratio. In our test on 51 measured crystals, with r²SCAN's elastic constants, Slack's was typically off by a factor of 2.6, either way. The ground state's own program gives the stresses. Our own scripts fit the elastic constants to them, and apply the published formulas."}, "values": {"longitudinal_sound_speed_of_a_polycrystal_in_km/s": 4.83, "shear_sound_speed_of_a_polycrystal_in_km/s": 2.52, "Debye_mean_of_the_sound_speeds_in_km/s": 2.81, "highest_sound_speed_in_any_direction_in_km/s": 5.14, "lowest_sound_speed_in_any_direction_in_km/s": 2.27, "acoustic_impedance_of_a_polycrystal_in_MRayl": 31.4, "Debye_temperature_from_the_elastic_constants_in_K": 293, "least_lattice_thermal_conductivity_at_300_K_by_Cahill's_model_in_W/(m_K)": 0.63, "lattice_thermal_conductivity_at_300_K_by_Slack's_formula_in_W/(m_K)": null}, "structure": {"cell": {"a": 3.234, "c": 5.137}, "sites": [["Zr", "2c", "1/3", "2/3", 0.25]], "relaxed_in": "r²SCAN+rVV10", "starting_structure": "a measured one from the Crystallography Open Database"}, "notes_on_the_results": {"notes": ["Sound, from the elastic constants by the DFT code's r²SCAN+rVV10: in a polycrystal 4.83 km/s lengthwise and 2.52 in shear, from a bulk modulus of 96.9 GPa, a shear modulus of 41.3 GPa and a density of 6.51 g/cm³. Its acoustic impedance is 31.4 MRayl.", "The three waves' speeds in km/s are 4.90, 2.66 and 2.27 along a; 5.14, 2.27 and 2.27 along c. Over all directions they range from 2.27 to 5.14.", "Debye temperature: 293 K, from a mean speed of 2.81 km/s, which is over the single crystal's directions and weights the slowest waves most.", "Cahill's model gives 0.63 W/(m K) at 300 K for the conductivity that its lattice would have as a glass, which is roughly the least that it could have.", "In r²SCAN+rVV10 it is a metal, whose electrons carry and scatter heat, so Slack's estimate is left out."]}, "run_times": {"this_calculation": ["r²SCAN+rVV10 relaxation in a fixed cell for the elastic constants, 4 runs (2 atoms, 10,000 k-points): from 10 s (1 step) to 26 s (3 steps) on 16 vCPUs, summing to 68 s."]}}